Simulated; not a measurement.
{"formula": "CuAuAl4", "space_group": "P4/mmm", "property": "orbital make-up of the electronic states", "method": {"name": "r²SCAN, with Löwdin's projections of the states", "program": "our DFT code", "known_error": "In our tests on 61 crystals, our DFT code and VASP agreed within 0.05 eV on a centre and 1 point on a share nine times in ten, but another choice of orbitals often changes a share by 10 to 60% of itself, and typically moves a centre by 0.1 eV, or by 0.3 for an early metal's d and 0.7 for a metal's p."}, "notes": ["Our DFT code projects the states on free atoms' orbitals, made orthogonal by Löwdin's method, and our own script averages over energy, so counts and shares are approximate.", "A shell's centre is the mean energy of the middle 80% of its filled states, over all its element's atoms, and its marks are the means around their 10% and 90% points. Its count includes its share of the bonds, so a formally empty shell has one too.", "Energies are from the Fermi level, and states are counted down to −12 eV, or −17 for Al 3p. A shell may have gaps between its marks, so its centre is a mean and needn't be a level. Weight in a distant band can pull a mark far out, and the centre too.", "Densities of states are of both spins, and are converged to about 5%, except beside narrow peaks and in dips. Those at the Fermi level are averaged over about 0.1 eV, so beside a steep edge they take in its tail.", "The rest of the states lies in shells that aren't named, such as most elements' outer s, or in no orbital, as between the atoms. Most metals' empty p shells aren't projected on, so their neighbours' counts and shares take in part of that weight.", "These states are calculated without spin–orbit coupling, which would split Au 5d."], "structure": {"cell": {"a": 4.121, "c": 5.977}, "sites": [["Cu", "1a", 0, 0, 0], ["Au", "1d", 0.5, 0.5, 0.5], ["Al", "4i", 0, 0.5, 0.2333]], "relaxed_in": "r²SCAN", "starting_structure": "a calculated one from the Alexandria database"}, "values": {"filled_shells": {"Cu 3d": {"electrons_per_atom": 9.7, "centre_eV": -4.29, "lower_mark_eV": -5.0, "upper_mark_eV": -3.5}, "Au 5d": {"electrons_per_atom": 9.5, "centre_eV": -6.28, "lower_mark_eV": -7.2, "upper_mark_eV": -4.9}, "Al 3p": {"electrons_per_atom": 2.2, "centre_eV": -3.67, "lower_mark_eV": -8.0, "upper_mark_eV": -0.6}}, "states_at_the_fermi_level_per_eV_per_atom": 0.27, "mean_states_per_eV_per_atom_in_ranges_from_the_fermi_level": {"−1.5 to 0 eV": 0.34, "−0.3 to 0 eV": 0.31, "0 to 0.3 eV": 0.23, "0 to 1.5 eV": 0.2}, "shares_at_the_fermi_level_percent": {"Al 3p": 75, "Au 5d": 3, "Cu 3d": 3, "the rest": 19}, "states_at_the_fermi_level_per_eV_per_atom_of_its_element": {"Cu 3d": 0.048, "Au 5d": 0.049, "Al 3p": 0.3}}, "ground_state": {"method": "r²SCAN", "program": "our DFT code", "energy_above_hull_meV_per_atom": 5, "magnetic_order": "none"}, "notes_on_the_results": {"notes": ["Within 1.5 eV of the Fermi level the density of states, per eV and atom and averaged over about 0.1 eV, is highest (0.39) at the lower end of that range. Within 1.5 eV of the Fermi level it is lowest (0.17) at +1.15 eV."]}, "run_times": {"this_property": ["Our DFT code, r²SCAN single point with density of states (6 atoms, 486 k-points, 2,816-point k-mesh for the density of states): 13 s on 4 vCPUs (AMD EPYC)."]}}